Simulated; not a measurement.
{"formula": "Fe2TiO4", "space_group": "Imma", "property": "the elastic constants, and the bulk, shear and Young's moduli", "method": {"name": "small strains, starting from the crystal as relaxed in r²SCAN", "program": "VASP 6.6.1", "run_in": "r²SCAN", "as_run": ["VASP strained the relaxed crystal, in r²SCAN."], "in_general": "The cell is strained slightly along each independent direction, its atoms are relaxed, and the elastic constants are read from the stresses, in the ground state's own method and magnetic order. The moduli are Hill's means for a dense polycrystal at 0 K. They say how a perfect crystal gives at first, and nothing of when it yields or breaks. Our DFT code, VASP or ABINIT gives the forces and stresses, and our own scripts fit the constants to them. Outside our DFT code they also relax the atoms, and they correct VASP's stress for its cutoff.", "caveats": ["The ground state's runs didn't search the filling of the open d or f shell, so a state of lower energy, perhaps with a gap, may have been missed.", "The real crystal is a cubic inverse spinel, with Ti and Fe mixed on the octahedral sites. This is an ordered model of it, in Imma, whose a and b axes lie at 45° to the cube's."]}, "notes": ["VASP strained the relaxed crystal, in r²SCAN."], "structure": {"cell": {"a": 5.848, "b": 5.926, "c": 8.731}, "sites": [["Fe", "4c", 0.25, 0.25, 0.25], ["Fe", "4e", 0, 0.25, 0.6325], ["Ti", "4a", 0, 0, 0], ["O", "8h", 0, 0.0053, 0.2243], ["O", "8i", 0.2351, 0.25, 0.0092]], "relaxed_in": "r²SCAN", "starting_structure": "a guess, made by putting its elements into the structure of NiFe2O4 from the Materials Project"}, "values": {"bulk_modulus_in_GPa": null, "shear_modulus_in_GPa": null, "Young's_modulus_in_GPa": null}, "notes_on_the_results": {"notes": ["Stiffness: no result. A strained cell's calculation didn't finish."]}, "run_times": {"this_calculation": ["The learned potential PET-OMat, finite-difference Hessian to precondition DFT's relaxation (14 atoms): 12 s on 4 vCPUs (AMD EPYC).", "VASP, r²SCAN relaxation in a fixed cell for the elastic constants, unfinished (14 atoms, 10×10×10 k-mesh, spin-polarised): 5.0 h on 32 vCPUs (Intel Xeon).", "Together these used 160 vCPU-hours."]}}